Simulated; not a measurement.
{"subject": "Diffusion of the Ti interstitial along the Σ3 (112)[1-10] symmetric tilt boundary of TiN (rock salt)", "series": ["Interstitials diffusing along the Σ3 (112)[1-10] symmetric tilt boundary of TiN (rock salt), in which the moving element changes", "Diffusion of the Ti interstitial along grain boundaries of TiN (rock salt), in which the boundary changes"], "method": "Plane-wave PAW r²SCAN, at a cutoff of 510 eV, with no spin–orbit coupling, zero-point energy, tunnelling or entropy. The periodic cell has 240 sites and one defect, 9.5 Å from its images. Its size is fixed, as are the atoms at its second boundary, 13.4 Å away. The perfect crystal's cell has 128 sites, and meshes that are about as dense. The perfect crystal's lowest form was also relaxed in r²SCAN in a cell of 432 sites. That changes its lowest energy by -0.22 eV in r²SCAN, and the segregation energies count from there. PBEsol and RPBE take r²SCAN's change. The perfect crystal's barriers are still the smaller cell's. A learned potential proposed the defect's forms and the hops between them, some of several atoms at once, within about 4.5 Å of the boundary. An optimiser of ours then relaxed on r²SCAN's forces the forms that might be lowest, and the forms and saddles of the lowest routes, aiming at 0.03 eV/Å, on 4 k-points and with a Gaussian smearing of 0.25 eV. Those runs had no spin. Hops in which atoms pass from site to site in a ring round the cell were left out. Each relaxed hop was traced from end to end, in steps that move no atom by more than about 1 Å, so a short one may have no points but its ends and its top. No frequencies were calculated. Each energy is a single point on 24 k-points, with a search for lower electronic states, extrapolated from a smearing of 0.15 eV. There the program solves a few k-points and interpolates to the rest, and the search's trials take a coarser mesh. The other methods are such single points on r²SCAN's deciding structures, on 24 k-points, scaled to their own volume of TiN: PBEsol (480 eV, lengths × 0.9931) and RPBE (480 eV, lengths × 1.01). Lengths, charges and moments are r²SCAN's. A route is a chain of hops that carries the defect on without end, at least partly along the named direction, and its migration barrier is its highest point over that defect's lowest form. Of the host's atoms only Ti was sent from site to site, so forms and routes with antisites weren't sought, though any that turned up count. They could raise or lower the barrier. The clean boundary has the crystal's composition, and a strongly bound defect may mean that a real one doesn't. Each migration barrier counts from the lowest state in its own cell, so where the boundary binds the mover it can have a higher one than the crystal and still carry more.", "known_errors": "In random cases without a gap, a second search, twice as hard and on another potential, changed the easiest direction's value by 0.03 eV on average (2% of the mean value), and by over 0.1 eV in 4 of 32, and the other direction's by 0.02 eV on average (1% of the mean value), and by over 0.1 eV in 3 of 32. In tests, mostly of metals' grain boundaries, a new search in a cell of about twice the area changed the easiest direction's value by 0.15 eV on average (8% of the mean value), and by over 0.1 eV in 7 of 12, and the other direction's by 0.13 eV on average (6% of the mean value), and by over 0.1 eV in 3 of 11. One ordered boundary or interface at 0 K isn't a real one, which is more disordered and has many routes. ", "lab_check": "Too few measurements could be compared to pass or fail our migration barriers in conducting compounds. The mean error of r²SCAN was 1.56 eV for 3 loosely measured activation energies of guests in films of TiN (205% of their size, with all of ours too high). Such measurements disagree widely, and a film may have open gaps between its grains.", "clean_boundary": {"method": "r²SCAN", "crystal": "rock salt", "sigma": 3, "disorientation_deg": 60.0, "energy_J_m2": 2.389, "excess_volume_A": 0.42, "roomiest_hole_radius_A": 1.92, "roomiest_hole_radius_in_the_bulk_A": 1.83, "repeat_in_coincidence_cells": 1, "found_by": "A search of 555 trials on interatomic potentials, ranked by the learned PET-MAD, varied the grains' slide, the boundary's number of atoms and its repeat, at the crystal's composition. r²SCAN relaxed the lowest candidates, and this is the lowest of those that ended soundly, or the simplest that ties with it."}, "doubts": ["Some of these results are doubtful; see the notes after them."], "in_the_perfect_crystal": [{"defect": "the Ti interstitial", "searched": {"PET-MAD": {"starts": 39, "forms": 3, "paths": 180}, "r²SCAN": {"forms": 3, "paths": 6, "further_tops_looked_at": 12}}, "forms": [{"form": "A", "Ti_atom_farthest_off_a_site": {"neighbours_A": {"N": [1.9, 1.9, 1.9, 1.91], "Ti": [2.27, 2.28, 2.28, 2.28]}, "next_atom_beyond_those_A": 3.55, "Voronoi_volume_A3": 7.6, "from_the_nearest_Ti_site_A": 1.82, "Bader_charge_e": 1.38}, "host_atoms_well_off_their_sites": 1, "over_the_lowest_form_eV": {"r²SCAN": 0.0}}, {"form": "B", "Ti_atom_farthest_off_a_site": {"neighbours_A": {"N": [1.92, 1.92, 1.92], "Ti": [1.95]}, "next_atom_beyond_those_A": 2.47, "Voronoi_volume_A3": 9.2, "from_the_nearest_Ti_site_A": 0.98, "Bader_charge_e": 1.12, "moment_muB": 0.16}, "host_atoms_well_off_their_sites": 2, "over_the_lowest_form_eV": {"r²SCAN": 0.07}}], "main_hops": [{"hop": 1, "between_forms": ["A", "B"], "atoms_that_move_A": [["Ti", 0.85]], "Ti_at_the_top": {"neighbours_A": {"N": [1.9, 1.9, 1.91, 2.13], "Ti": [2.09, 2.34, 2.36, 2.36]}, "next_atom_beyond_those_A": 3.25, "Voronoi_volume_A3": 8.2, "Bader_charge_e": 1.27}, "top_over_its_two_ends_eV": {"r²SCAN": [0.16, 0.09]}, "top_over_the_lowest_form_eV": {"r²SCAN": 0.16}}], "lowest_route_in_any_direction": {"hops_in_a_repeat": 4, "repeat_A": 5.98, "highest_hop": 1, "migration_barrier_eV": {"r²SCAN": 0.16, "PBEsol": 0.09, "RPBE": 0.15}}}], "at_the_boundary": [{"defect": "the Ti interstitial", "searched": {"PET-MAD": {"starts": 105, "forms": 20, "paths": 143}, "r²SCAN": {"forms": 5, "paths": 8, "further_tops_looked_at": 8}}, "forms": [{"form": "A", "Ti_atom_farthest_off_a_site": {"height_A": 0.0, "neighbours_A": {"N": [1.92, 1.92, 1.98, 1.98]}, "next_atom_beyond_those_A": 2.59, "Voronoi_volume_A3": 9.4, "from_the_nearest_Ti_site_A": 2.36, "Bader_charge_e": 1.45}, "host_atoms_well_off_their_sites": 1, "over_the_lowest_form_eV": {"r²SCAN": 0.0}}, {"form": "B", "Ti_atom_farthest_off_a_site": {"height_A": 0.17, "neighbours_A": {"N": [1.88, 1.95, 2.03, 2.05]}, "next_atom_beyond_those_A": 2.59, "Voronoi_volume_A3": 10.1, "from_the_nearest_Ti_site_A": 2.14, "Bader_charge_e": 1.48}, "host_atoms_well_off_their_sites": 2, "over_the_lowest_form_eV": {"r²SCAN": 1.37}}, {"form": "C", "Ti_atom_farthest_off_a_site": {"height_A": 0.0, "neighbours_A": {"N": [1.92, 2.17, 2.17, 2.17, 2.17], "Ti": [2.34, 2.34, 2.49]}, "next_atom_beyond_those_A": 3.28, "Voronoi_volume_A3": 10.0, "from_the_nearest_Ti_site_A": 1.82, "Bader_charge_e": 1.48}, "host_atoms_well_off_their_sites": 1, "over_the_lowest_form_eV": {"r²SCAN": 1.55}}, {"form": "D", "Ti_atom_farthest_off_a_site": {"height_A": 1.0, "neighbours_A": {"N": [1.87, 1.96, 1.96], "Ti": [2.0]}, "next_atom_beyond_those_A": 2.56, "Voronoi_volume_A3": 10.5, "from_the_nearest_Ti_site_A": 1.0, "Bader_charge_e": 1.04}, "host_atoms_well_off_their_sites": 2, "over_the_lowest_form_eV": {"r²SCAN": 4.57}}, {"form": "E", "Ti_atom_farthest_off_a_site": {"height_A": 0.0, "neighbours_A": {"N": [1.93, 1.93], "Ti": [1.96]}, "next_atom_beyond_those_A": 2.36, "Voronoi_volume_A3": 10.2, "from_the_nearest_Ti_site_A": 1.0, "Bader_charge_e": 0.98}, "host_atoms_well_off_their_sites": 2, "over_the_lowest_form_eV": {"r²SCAN": 5.11}}], "main_hops": [{"hop": 1, "between_forms": ["A", "C"], "atoms_that_move_A": [["Ti", 1.52]], "Ti_at_the_top": {"height_A": 0.0, "neighbours_A": {"N": [1.92, 2.03, 2.03]}, "next_atom_beyond_those_A": 2.38, "Voronoi_volume_A3": 10.2, "Bader_charge_e": 1.41}, "top_over_its_two_ends_eV": {"r²SCAN": [1.86, 0.3]}, "top_over_the_lowest_form_eV": {"r²SCAN": 1.86}}, {"hop": 2, "between_forms": ["A", "C"], "atoms_that_move_A": [["Ti", 2.95], ["Ti", 2.6], ["Ti", 2.1]], "Ti_at_the_top": {"height_A": 0.77, "neighbours_A": {"N": [1.85, 2.16, 2.23, 2.36], "Ti": [2.38, 2.43, 2.47]}, "next_atom_beyond_those_A": 2.59, "Voronoi_volume_A3": 10.6, "Bader_charge_e": 1.08}, "top_over_its_two_ends_eV": {"r²SCAN": [4.88, 3.33]}, "top_over_the_lowest_form_eV": {"r²SCAN": 4.88}}], "lowest_route_along_[1-10]": {"hops_in_a_repeat": 2, "repeat_A": {"[1-10]": 2.99, "[11-1]": 0.0}, "highest_hop": 1, "migration_barrier_eV": {"r²SCAN": 1.86, "PBEsol": 1.86, "RPBE": 1.8}}, "lowest_route_along_[11-1]": {"hops_in_a_repeat": 2, "repeat_A": {"[1-10]": 2.99, "[11-1]": 7.33}, "highest_hop": 2, "migration_barrier_eV": {"r²SCAN": 4.88, "PBEsol": 5.05, "RPBE": 4.37}}}], "result": {"in the perfect crystal": {"migration_barrier_eV": {"r²SCAN": 0.16, "PBEsol": 0.09, "RPBE": 0.15}}, "along [1-10]": {"migration_barrier_eV": {"r²SCAN": 1.86, "PBEsol": 1.86, "RPBE": 1.8}}, "along [11-1]": {"migration_barrier_eV": {"r²SCAN": 4.88, "PBEsol": 5.05, "RPBE": 4.37}}, "segregation_energy_eV_negative_if_bound": {"r²SCAN": -8.31, "PBEsol": -8.5, "RPBE": -7.84}, "easiest_top_over_the_lowest_state_in_the_perfect_crystal_eV": {"r²SCAN": -6.46, "PBEsol": -6.63, "RPBE": -6.04}, "easiest_direction_less_the_perfect_crystal_eV": {"r²SCAN": 1.7, "PBEsol": 1.77, "RPBE": 1.65}, "agreement": "The methods agree on the sign. In r²SCAN, PBEsol and RPBE the migration barrier is higher along the boundary. They span 0.12 eV, or 7% of the largest.", "with_the_segregation_energy_counted": {"about": "That difference plus the segregation energy is the change in the activation energy of the flux that this defect carries, while it's dilute and in equilibrium with the perfect crystal. A strongly bound one soon fills its sites, and then gains less. Another defect may carry more.", "easiest_direction_less_the_perfect_crystal_eV": {"r²SCAN": -6.61, "PBEsol": -6.72, "RPBE": -6.19}, "agreement": "The methods agree on the sign. In r²SCAN, PBEsol and RPBE that flux has a lower activation energy along the boundary. They span 0.53 eV, or 8% of the largest."}, "log10_rates": {"about": "The common logarithm of (kT/h) exp(−E/kT), per second, with that migration barrier as E. The prefactor is assumed, and entropies and correlation are left out, so it may be off by a few powers of ten. It's for a defect that is already there.", "at_100_C": {"easiest direction": {"r²SCAN": -12.2, "PBEsol": -12.2, "RPBE": -11.4, "spread": 0.8}, "perfect crystal": {"r²SCAN": 10.7, "PBEsol": 11.7, "RPBE": 10.9, "spread": 1.0}}, "at_400_C": {"easiest direction": {"r²SCAN": -0.8, "PBEsol": -0.8, "RPBE": -0.3, "spread": 0.5}, "perfect crystal": {"r²SCAN": 11.9, "PBEsol": 12.5, "RPBE": 12.0, "spread": 0.6}}}}, "structures": {"of": "the Ti interstitial, at the boundary, relaxed in r²SCAN", "cell_A": [[5.9852, 7.3304, 0.0], [-5.9852, 7.3304, 0.0], [0.0, 0.0, 26.7566]], "boundary_at_z_A": 13.38, "symbols": "N N N N N N N N N N N N N N N N N N N N Ti Ti Ti Ti Ti Ti Ti Ti Ti Ti Ti Ti Ti Ti Ti Ti Ti Ti Ti Ti N N N N N N N N N N N N N N N N N N N N N N N N N N N N N N N N N N N N N N N N N N N N N N N N N N N N N N N N N N N N N N N N N N N N N N N N N N N N N N N N N N N N N N N N N N N N N N N N N N N N Ti Ti Ti Ti Ti Ti Ti Ti Ti Ti Ti Ti Ti Ti Ti Ti Ti Ti Ti Ti Ti Ti Ti Ti Ti Ti Ti Ti Ti Ti Ti Ti Ti Ti Ti Ti Ti Ti Ti Ti Ti Ti Ti Ti Ti Ti Ti Ti Ti Ti Ti Ti Ti Ti Ti Ti Ti Ti Ti Ti Ti Ti Ti Ti Ti Ti Ti Ti Ti Ti Ti Ti Ti Ti Ti Ti Ti Ti Ti Ti Ti Ti Ti Ti Ti Ti Ti Ti Ti Ti Ti Ti Ti Ti Ti Ti Ti Ti Ti Ti Ti", "lowest_form_A": [[-2.24, 7.58, 0.0], [-0.75, 12.22, 1.2], [-2.24, 9.83, 1.9], [-2.24, 9.83, 24.85], [-0.75, 12.22, 25.56], [0.75, 0.25, 0.0], [2.24, 4.88, 1.2], [0.75, 2.5, 1.9], [0.75, 2.5, 24.85], [2.24, 4.88, 25.56], [0.75, 7.58, 0.0], [2.24, 12.22, 1.2], [0.75, 9.83, 1.9], [0.75, 9.83, 24.85], [2.24, 12.22, 25.56], [3.74, 7.58, 0.0], [5.24, 12.22, 1.2], [3.74, 9.83, 1.9], [3.74, 9.83, 24.85], [5.24, 12.22, 25.56], [-2.24, 11.2, 0.0], [-0.75, 8.59, 1.25], [-2.24, 13.46, 1.82], [-2.24, 13.46, 24.94], [-0.75, 8.59, 25.5], [0.75, 3.87, 0.0], [2.24, 1.26, 1.25], [0.75, 6.13, 1.82], [0.75, 6.13, 24.94], [2.24, 1.26, 25.5], [0.75, 11.2, 0.0], [2.24, 8.59, 1.25], [0.75, 13.46, 1.82], [0.75, 13.46, 24.94], [2.24, 8.59, 25.5], [3.74, 11.2, 0.0], [5.24, 8.59, 1.25], [3.74, 13.46, 1.82], [3.74, 13.46, 24.94], [5.24, 8.59, 25.5], [-0.75, 14.65, 2.79], [-2.24, 12.24, 3.64], [-0.75, 9.78, 4.53], [-2.24, 14.66, 5.38], [-0.75, 12.22, 6.22], [-2.25, 9.77, 7.11], [-0.75, 7.33, 7.94], [-2.24, 12.21, 8.8], [-0.76, 9.77, 9.67], [-2.28, 7.33, 10.54], [-0.75, 12.17, 11.45], [-2.26, 9.79, 12.15], [-0.75, 14.4, 13.38], [-2.26, 9.79, 14.61], [-0.75, 12.17, 15.31], [-2.28, 7.32, 16.22], [-0.76, 9.77, 17.09], [-2.24, 12.21, 17.95], [-0.75, 7.33, 18.82], [-2.25, 9.76, 19.65], [-0.75, 12.22, 20.54], [-2.24, 14.66, 21.37], [-0.75, 9.78, 22.22], [-2.24, 12.24, 23.12], [-0.75, 14.65, 23.97], [2.24, 7.32, 2.79], [0.75, 4.91, 3.64], [2.24, 2.45, 4.53], [0.75, 7.33, 5.38], [2.24, 4.9, 6.22], [0.75, 2.43, 7.12], [2.24, -0.0, 7.95], [0.75, 4.88, 8.8], [2.24, 2.42, 9.7], [0.75, 0.01, 10.56], [2.25, 4.83, 11.44], [0.75, 2.45, 12.17], [2.24, 7.07, 13.38], [0.75, 2.45, 14.59], [2.25, 4.83, 15.32], [0.75, 0.01, 16.19], [2.24, 2.42, 17.06], [0.75, 4.88, 17.96], [2.24, -0.0, 18.8], [0.75, 2.43, 19.64], [2.24, 4.89, 20.54], [0.75, 7.33, 21.37], [2.24, 2.45, 22.22], [0.75, 4.91, 23.12], [2.24, 7.32, 23.97], [2.24, 14.65, 2.79], [0.75, 12.24, 3.64], [2.24, 9.78, 4.53], [0.75, 14.66, 5.38], [2.24, 12.22, 6.22], [0.75, 9.77, 7.11], [2.25, 7.33, 7.94], [0.75, 12.22, 8.8], [2.25, 9.77, 9.67], [0.75, 7.33, 10.52], [2.25, 12.17, 11.45], [0.75, 9.82, 12.11], [2.24, 14.4, 13.38], [0.75, 9.81, 14.65], [2.25, 12.17, 15.31], [0.75, 7.33, 16.24], [2.25, 9.77, 17.09], [0.75, 12.22, 17.95], [2.25, 7.33, 18.82], [0.75, 9.76, 19.65], [2.24, 12.22, 20.54], [0.75, 14.66, 21.37], [2.24, 9.78, 22.22], [0.75, 12.24, 23.12], [2.24, 14.65, 23.97], [5.24, 14.65, 2.79], [3.74, 12.24, 3.64], [5.24, 9.78, 4.53], [3.74, 14.66, 5.38], [5.24, 12.23, 6.22], [3.74, 9.77, 7.11], [5.24, 7.33, 7.95], [3.74, 12.21, 8.8], [5.24, 9.75, 9.7], [3.77, 7.33, 10.54], [5.23, 12.16, 11.44], [3.76, 9.79, 12.15], [5.24, 14.4, 13.38], [3.76, 9.79, 14.61], [5.23, 12.16, 15.32], [3.77, 7.32, 16.22], [5.24, 9.75, 17.06], [3.74, 12.21, 17.95], [5.24, 7.33, 18.81], [3.74, 9.76, 19.65], [5.24, 12.22, 20.54], [3.74, 14.66, 21.37], [5.24, 9.78, 22.22], [3.74, 12.24, 23.12], [5.24, 14.65, 23.97], [-0.75, 11.0, 2.78], [-2.24, 8.56, 3.68], [-0.75, 13.46, 4.48], [-2.24, 11.0, 5.39], [-0.75, 8.57, 6.23], [-2.24, 13.42, 7.1], [-0.75, 10.99, 7.94], [-2.25, 8.54, 8.85], [-0.75, 13.44, 9.66], [-2.27, 11.02, 10.56], [-0.85, 8.57, 11.34], [-2.23, 13.4, 12.12], [-0.8, 10.83, 13.38], [-2.24, 13.4, 14.64], [-0.85, 8.57, 15.41], [-2.27, 11.02, 16.2], [-0.75, 13.44, 17.09], [-2.25, 8.53, 17.91], [-0.75, 10.99, 18.81], [-2.24, 13.42, 19.66], [-0.75, 8.57, 20.52], [-2.24, 11.0, 21.37], [-0.75, 13.46, 22.28], [-2.24, 8.56, 23.07], [-0.75, 11.0, 23.98], [2.25, 3.67, 2.78], [0.75, 1.23, 3.69], [2.24, 6.13, 4.48], [0.75, 3.67, 5.4], [2.24, 1.24, 6.24], [0.75, 6.1, 7.09], [2.24, 3.66, 7.94], [0.75, 1.2, 8.86], [2.24, 6.1, 9.65], [0.75, 5.99, 12.06], [2.23, 1.2, 11.53], [0.75, 8.38, 13.38], [2.24, 3.43, 13.38], [0.75, 5.99, 14.7], [2.23, 1.2, 15.23], [0.75, 3.66, 16.2], [2.24, 6.1, 17.11], [0.75, 1.2, 17.9], [2.24, 3.66, 18.82], [0.75, 6.1, 19.67], [2.24, 1.23, 20.52], [0.75, 3.67, 21.36], [2.24, 6.13, 22.28], [0.75, 1.23, 23.07], [2.25, 3.67, 23.98], [2.25, 11.0, 2.78], [0.75, 8.56, 3.69], [2.24, 13.46, 4.48], [0.75, 11.0, 5.4], [2.25, 8.57, 6.23], [0.75, 13.43, 7.08], [2.24, 10.99, 7.94], [0.75, 8.52, 8.83], [2.24, 13.44, 9.66], [0.75, 11.0, 10.56], [2.35, 8.57, 11.34], [0.75, 13.41, 12.12], [2.3, 10.83, 13.38], [0.75, 13.41, 14.64], [2.35, 8.57, 15.41], [0.75, 11.0, 16.19], [2.24, 13.44, 17.09], [0.75, 8.52, 17.92], [2.24, 10.99, 18.81], [0.75, 13.43, 19.68], [2.25, 8.57, 20.52], [0.75, 11.0, 21.36], [2.25, 13.46, 22.28], [0.75, 8.56, 23.07], [2.25, 11.0, 23.98], [5.24, 11.0, 2.78], [3.74, 8.56, 3.68], [5.24, 13.46, 4.48], [3.74, 11.0, 5.39], [5.24, 8.57, 6.24], [3.74, 13.42, 7.1], [5.24, 10.99, 7.94], [3.75, 8.54, 8.85], [5.24, 13.43, 9.65], [3.76, 11.02, 10.56], [5.25, 8.53, 11.53], [3.73, 13.4, 12.12], [5.24, 10.76, 13.38], [3.73, 13.4, 14.64], [5.25, 8.53, 15.23], [3.76, 11.02, 16.19], [5.24, 13.43, 17.11], [3.75, 8.53, 17.91], [5.24, 10.99, 18.82], [3.74, 13.42, 19.66], [5.24, 8.56, 20.52], [3.74, 11.0, 21.36], [5.24, 13.46, 22.28], [3.74, 8.56, 23.07], [5.24, 11.0, 23.98], [0.75, 3.66, 10.56]], "top_of_the_easiest_route_A": [[-2.24, 7.58, 0.0], [-0.75, 12.22, 1.2], [-2.24, 9.83, 1.9], [-2.24, 9.83, 24.85], [-0.75, 12.22, 25.56], [0.75, 0.25, 0.0], [2.24, 4.88, 1.2], [0.75, 2.5, 1.9], [0.75, 2.5, 24.85], [2.24, 4.88, 25.56], [0.75, 7.58, 0.0], [2.24, 12.22, 1.2], [0.75, 9.83, 1.9], [0.75, 9.83, 24.85], [2.24, 12.22, 25.56], [3.74, 7.58, 0.0], [5.24, 12.22, 1.2], [3.74, 9.83, 1.9], [3.74, 9.83, 24.85], [5.24, 12.22, 25.56], [-2.24, 11.2, 0.0], [-0.75, 8.59, 1.25], [-2.24, 13.46, 1.82], [-2.24, 13.46, 24.94], [-0.75, 8.59, 25.5], [0.75, 3.87, 0.0], [2.24, 1.26, 1.25], [0.75, 6.13, 1.82], [0.75, 6.13, 24.94], [2.24, 1.26, 25.5], [0.75, 11.2, 0.0], [2.24, 8.59, 1.25], [0.75, 13.46, 1.82], [0.75, 13.46, 24.94], [2.24, 8.59, 25.5], [3.74, 11.2, 0.0], [5.24, 8.59, 1.25], [3.74, 13.46, 1.82], [3.74, 13.46, 24.94], [5.24, 8.59, 25.5], [-0.75, 14.65, 2.78], [-2.24, 12.24, 3.63], [-0.75, 9.78, 4.52], [-2.24, 14.66, 5.38], [-0.75, 12.23, 6.21], [-2.25, 9.77, 7.08], [-0.75, 7.33, 7.91], [-2.25, 12.21, 8.81], [-0.75, 9.82, 9.58], [-2.26, 7.32, 10.51], [-0.76, 12.18, 11.46], [-2.15, 9.72, 12.16], [-0.76, 14.43, 13.38], [-2.15, 9.72, 14.6], [-0.76, 12.18, 15.3], [-2.26, 7.32, 16.25], [-0.75, 9.82, 17.17], [-2.25, 12.21, 17.95], [-0.75, 7.33, 18.84], [-2.25, 9.77, 19.67], [-0.75, 12.23, 20.54], [-2.24, 14.66, 21.38], [-0.75, 9.78, 22.23], [-2.24, 12.24, 23.12], [-0.75, 14.65, 23.97], [2.25, 7.32, 2.79], [0.75, 4.91, 3.64], [2.24, 2.45, 4.53], [0.75, 7.33, 5.38], [2.25, 4.89, 6.22], [0.75, 2.43, 7.11], [2.23, -0.01, 7.94], [0.75, 4.87, 8.8], [2.25, 2.42, 9.7], [0.75, 0.01, 10.56], [2.24, 4.82, 11.46], [0.76, 2.44, 12.17], [2.08, 7.17, 13.38], [0.76, 2.44, 14.59], [2.25, 4.82, 15.3], [0.75, 0.01, 16.19], [2.25, 2.42, 17.06], [0.75, 4.86, 17.96], [2.23, -0.01, 18.82], [0.75, 2.43, 19.64], [2.25, 4.89, 20.54], [0.75, 7.33, 21.38], [2.24, 2.45, 22.23], [0.75, 4.91, 23.12], [2.25, 7.32, 23.97], [2.24, 14.65, 2.79], [0.75, 12.24, 3.63], [2.24, 9.78, 4.53], [0.74, 14.66, 5.38], [2.24, 12.23, 6.21], [0.75, 9.77, 7.08], [2.26, 7.32, 7.94], [0.74, 12.22, 8.8], [2.24, 9.75, 9.68], [0.75, 7.32, 10.47], [2.24, 12.16, 11.44], [0.73, 9.81, 12.12], [2.26, 14.4, 13.38], [0.73, 9.8, 14.64], [2.24, 12.16, 15.32], [0.76, 7.31, 16.28], [2.24, 9.75, 17.07], [0.74, 12.22, 17.96], [2.26, 7.32, 18.82], [0.75, 9.77, 19.68], [2.24, 12.23, 20.54], [0.75, 14.66, 21.38], [2.24, 9.78, 22.23], [0.75, 12.24, 23.12], [2.24, 14.65, 23.97], [5.24, 14.65, 2.79], [3.74, 12.24, 3.64], [5.24, 9.78, 4.53], [3.74, 14.66, 5.38], [5.24, 12.22, 6.21], [3.74, 9.76, 7.11], [5.24, 7.33, 7.96], [3.73, 12.2, 8.79], [5.24, 9.74, 9.71], [3.74, 7.35, 10.56], [5.23, 12.13, 11.4], [3.73, 9.77, 12.16], [5.2, 14.01, 13.38], [3.73, 9.77, 14.6], [5.23, 12.13, 15.35], [3.74, 7.35, 16.2], [5.24, 9.74, 17.05], [3.74, 12.2, 17.96], [5.24, 7.33, 18.8], [3.74, 9.76, 19.64], [5.24, 12.22, 20.54], [3.74, 14.66, 21.38], [5.24, 9.78, 22.22], [3.74, 12.24, 23.12], [5.24, 14.65, 23.97], [-0.75, 11.0, 2.78], [-2.24, 8.56, 3.68], [-0.75, 13.47, 4.47], [-2.25, 11.0, 5.39], [-0.75, 8.56, 6.22], [-2.24, 13.43, 7.09], [-0.75, 10.99, 7.94], [-2.29, 8.53, 8.78], [-0.76, 13.44, 9.68], [-2.26, 11.0, 10.58], [-0.77, 8.57, 11.06], [-2.27, 13.41, 12.12], [-0.79, 11.03, 13.38], [-2.27, 13.41, 14.63], [-0.77, 8.57, 15.7], [-2.25, 11.0, 16.18], [-0.76, 13.44, 17.08], [-2.29, 8.53, 17.98], [-0.75, 10.99, 18.82], [-2.24, 13.43, 19.67], [-0.75, 8.56, 20.54], [-2.25, 11.0, 21.37], [-0.75, 13.47, 22.29], [-2.24, 8.56, 23.08], [-0.75, 11.0, 23.98], [2.24, 3.67, 2.77], [0.75, 1.23, 3.68], [2.24, 6.12, 4.47], [0.75, 3.66, 5.39], [2.24, 1.23, 6.23], [0.75, 6.09, 7.08], [2.24, 3.67, 7.94], [0.74, 1.2, 8.87], [2.23, 6.11, 9.65], [0.73, 6.04, 12.07], [2.26, 1.2, 11.54], [-0.22, 8.52, 13.38], [2.26, 3.45, 13.38], [0.73, 6.04, 14.68], [2.26, 1.2, 15.21], [0.75, 3.64, 16.19], [2.24, 6.11, 17.1], [0.74, 1.2, 17.89], [2.24, 3.67, 18.82], [0.75, 6.08, 19.68], [2.24, 1.23, 20.52], [0.75, 3.66, 21.36], [2.24, 6.12, 22.28], [0.75, 1.23, 23.07], [2.24, 3.67, 23.99], [2.25, 11.0, 2.77], [0.75, 8.56, 3.68], [2.24, 13.46, 4.47], [0.75, 11.0, 5.39], [2.25, 8.56, 6.22], [0.75, 13.44, 7.09], [2.25, 11.0, 7.93], [0.78, 8.53, 8.77], [2.25, 13.44, 9.64], [0.77, 11.01, 10.56], [2.25, 8.52, 11.49], [0.76, 13.42, 12.12], [2.25, 10.79, 13.38], [0.76, 13.42, 14.64], [2.25, 8.52, 15.27], [0.77, 11.01, 16.2], [2.25, 13.44, 17.11], [0.78, 8.53, 17.99], [2.25, 11.0, 18.83], [0.75, 13.44, 19.67], [2.25, 8.56, 20.53], [0.75, 11.0, 21.37], [2.24, 13.46, 22.28], [0.75, 8.56, 23.08], [2.25, 11.0, 23.98], [5.24, 11.0, 2.77], [3.74, 8.56, 3.69], [5.24, 13.46, 4.47], [3.74, 11.0, 5.39], [5.24, 8.56, 6.24], [3.74, 13.42, 7.08], [5.24, 10.99, 7.93], [3.75, 8.54, 8.86], [5.23, 13.41, 9.61], [3.74, 10.97, 10.56], [5.24, 8.52, 11.56], [3.73, 13.36, 12.09], [5.23, 10.74, 13.38], [3.73, 13.36, 14.66], [5.24, 8.52, 15.2], [3.74, 10.97, 16.2], [5.23, 13.41, 17.14], [3.75, 8.54, 17.9], [5.24, 10.99, 18.82], [3.74, 13.42, 19.68], [5.24, 8.56, 20.52], [3.74, 11.0, 21.36], [5.24, 13.46, 22.28], [3.74, 8.56, 23.07], [5.24, 11.0, 23.98], [0.75, 3.64, 10.57]]}, "notes_on_the_results": {"doubts": ["For the Ti interstitial, at the boundary: at its highest point along [11-1] the two sides have sheared by 0.4 Å, which one defect couldn't do to a wide boundary, so that barrier may depend on the cell's width.", "For the Ti interstitial, at the boundary: its highest hop along [11-1] moves 3 atoms at once, by 7.7 Å in all, in a cell only 9.5 Å wide, so its barrier may depend on that width."]}, "run_times": ["search for forms and paths on the learned potential PET-MAD (241 atoms): 4,129 s on 16 vCPUs (Intel Xeon).", "r²SCAN relaxations of forms, paths and saddles in the DFT code, 10 runs (241 atoms): 39 to 243 s each on one H100.", "force constants on the learned potential PET-MAD, from which DFT's optimiser starts, 8 runs (241 atoms): 67 to 270 s each on 8 vCPUs (AMD EPYC, Intel Xeon).", "search for forms and paths on the learned potential PET-MAD, 20 runs (129 to 241 atoms): 2 to 2,680 s each on 8 vCPUs (AMD EPYC, Intel Xeon).", "r²SCAN single point, with a search for lower electronic states, in the DFT code, 13 runs (129 to 433 atoms): 37 to 153 s each on one H100.", "PBEsol stresses of the perfect crystal, for its lattice, in the DFT code (2 atoms): 5 s on 16 vCPUs (AMD EPYC).", "PBEsol single point, with a search for lower electronic states, in the DFT code, 5 runs (129 to 241 atoms): 23 to 41 s each on one H100.", "RPBE stresses of the perfect crystal, for its lattice, in the DFT code (2 atoms): 5 s on 16 vCPUs (AMD EPYC).", "RPBE single point, with a search for lower electronic states, in the DFT code, 5 runs (129 to 241 atoms): 22 to 39 s each on one H100.", "r²SCAN single point, with a search for lower electronic states, in the DFT code, in which at least one calculation stopped for want of memory (240 atoms): 1,612 s on 16 vCPUs (AMD EPYC).", "r²SCAN single point, with a search for lower electronic states, in the DFT code (240 atoms): 59 s on one H200.", "PBEsol single point, with a search for lower electronic states, in the DFT code, 2 runs (128 to 240 atoms): 151 to 1,224 s each on 16 vCPUs (AMD EPYC).", "RPBE single point, with a search for lower electronic states, in the DFT code, 2 runs (128 to 240 atoms): 141 to 1,173 s each on 16 vCPUs (AMD EPYC).", "r²SCAN relaxations of forms, paths and saddles in the DFT code, 17 runs (129 atoms): 213 to 5,205 s each on 8 vCPUs (AMD EPYC, AMD EPYC 9755).", "r²SCAN single point, with a search for lower electronic states, in the DFT code (128 atoms): 316 s on 16 vCPUs (AMD EPYC).", "r²SCAN relaxation (129 atoms): 220 s on 8 vCPUs (AMD EPYC 9755).", "r²SCAN relaxation (433 atoms): 22 s on one H100."]}